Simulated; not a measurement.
{"formula": "Fe2CuZn", "space_group": "Cmm2", "property": "magnetic ground state among collinear orders", "method": {"name": "r²SCAN", "program": "dft", "known_error": "On metals of V to Ni other than oxides and halides in our tests, it told rightly whether a magnet has a net moment or is an antiferromagnet in 82 of 96, made strong magnets' net moments 14% too large on average, and gave moments to 13 of 22 that have no magnetic order. Its competing phases and elements may have used any of our builds. Put on one zero, their energies agreed within 0.13 meV per atom in nine of ten, but about one magnetic run in fifty ended in another state."}, "notes": ["The moments are spins alone, and a site's is that within a sphere whose radius is about 0.4 of its atom's shortest bond.", "A label such as Fe1 counts that element's sites, in the structure's order.", "r²SCAN puts the magnetic metals Cr, Fe and Co too low in energy beside many of their compounds, so one that has been made can seem unstable, most of all where that element is among its competing phases.", "Plain r²SCAN's moments in the antiferromagnetic metals that we tested were about right where the measured ones are large, but 1 to 2 μB too high where those are about 2 μB or less. Plain r²SCAN also gives moments, small or large, to many metals that have no magnetic order."], "caution": "Some of these results are doubtful; see the notes after them.", "structure": {"cell": {"a": 3.108, "b": 3.941, "c": 7.954}, "sites": [["Fe", "2a", 0, 0, 0], ["Fe", "2b", 0, 0.5, 0.2437], ["Cu", "2a", 0, 0, 0.492], ["Zn", "2b", 0, 0.5, 0.7422]], "relaxed_in": "r²SCAN", "starting_structure": "a calculated one from the Alexandria database"}, "values": {"magnetic_order": "antiferromagnetic", "kind_of_order_is_decided_in_this_method": false, "net_moment_μB_per_formula_unit": 0.0, "site_moments_μB": {"Fe1": [2.82, -2.82], "Fe2": [2.92, -2.92], "Cu": [0.04, -0.04], "Zn": [0.03, -0.03]}, "list_of_orders": [{"order": "the ground state's order (spins opposed in none of the Fe1–Fe2 pairs at 2.49 Å, none of the Fe1–Fe1 pairs at 2.50 Å, none of the Fe1–Fe2 pairs at 6.19 Å and all at 6.23 Å)", "energy_meV_per_magnetic_atom": -4.6}, {"order": "parallel spins", "energy_meV_per_magnetic_atom": 0}, {"order": "spins opposed in none of the Fe1–Fe2 pairs at 2.49 Å, half of the Fe1–Fe1 pairs at 2.50 Å, half of the Fe1–Fe2 pairs at 6.19 Å and none at 6.23 Å", "energy_meV_per_magnetic_atom": 160}, {"order": "spins opposed in all of the Fe1–Fe2 pairs at 2.49 Å, none of the Fe1–Fe1 pairs at 2.50 Å, all of the Fe1–Fe2 pairs at 6.19 Å and none at 6.23 Å", "energy_meV_per_magnetic_atom": 236}]}, "ground_state": {"method": "r²SCAN", "program": "dft", "energy_above_hull_meV_per_atom": 67}, "notes_on_the_results": {"notes": ["By their coarse meshes of k-points, the list's energies can be several meV off.", "The magnetic order is undecided, since the lowest states are too close to rank with confidence. One of them has a net moment of 5.5 μB per formula unit, and the values are for another. Spins are parallel out to 6.11 Å, and opposed in half of the Fe1–Fe2 pairs at 6.22 Å and in all at 6.33 Å. The spins form (001) layers 1.9 to 6.0 Å apart, two up and two down.", "This is the lowest state found from 15 collinear starts. The list's distances and energies, per Fe, are from rougher runs with fewer k-points, on the structure relaxed from parallel spins. With the two compared states relaxed and with the full k-points, this state lies 3.7 meV per Fe below parallel spins. The list leaves out further states, from +180 up."]}}